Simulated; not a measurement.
{"formula": "La3BiO7", "space_group": "Cmcm", "property": "lattice thermal conductivity", "of": {"temperature_K": 600}, "method": {"name": "the phonons' Boltzmann equation with three-phonon, four-phonon and isotope scattering, and wave-like tunnelling between branches, on forces from r²SCAN", "program": "The DFT code, phono3py 4.13 and FourPhonon 1.3, with our own scripts for the force constants", "known_error": "In our tests near 300 K, some in PBEsol, crystals that were too anharmonic for this method or had imaginary modes came out at 0.3 to 4 times the measured value."}, "notes": ["The crystal is taken as perfectly ordered, and any mixing of its elements on one kind of site, as in a solid solution, would usually lower the conductivity, and greatly if their masses differ widely.", "An element's sites are numbered in the order in which the structure lists them.", "Wavevectors q are in the reciprocal axes of the conventional cell.", "The vibrations are calculated without spin–orbit coupling, which can shift them with such heavy atoms.", "The remaining notes are on the crystal's structure and ground state.", "The gap in r²SCAN is typically 20 to 30% too narrow, by our tests."], "caution": "Some of these results are doubtful; see the notes after them.", "values": {"conductivity_W_per_m_K": null}, "structure": {"cell": {"a": 11.244, "b": 7.741, "c": 7.941}, "sites": [["La", "4a", 0, 0, 0], ["La", "8g", 0.229, 0.2903, 0.25], ["Bi", "4b", 0, 0.5, 0], ["O", "4c", 0, 0.4086, 0.25], ["O", "8g", 0.1312, 0.021, 0.25], ["O", "16h", 0.1284, 0.3075, 0.535]], "relaxed_in": "r²SCAN", "starting_structure": "a guess, made by putting other elements into another crystal's structure, and relaxing or resizing it with learned potentials"}, "ground_state": {"method": "r²SCAN", "program": "dft", "energy_above_hull_meV_per_atom": 10, "magnetic_order": "none"}, "notes_on_the_results": {"notes": ["The conductivity isn't settled, since at 600 K the calculated widths of its phonons are on average 22.9% of their frequencies, counting none as over 100%, and we trust this perturbation theory only up to 8%. Without four-phonon scattering, whose calculated rates are unsure once they are so high, the mean width would be 14.3%. The fitted force constants give no imaginary phonon.", "The solution itself came to 1.00 W/(m K), as a mean over directions. That and the figures below may be far off, and count as no values. In our tests, crystals that were too anharmonic mostly came out at 0.4 to 0.9 times their measured conductivities, but CuI at 4 times. The force constants were fitted to the forces in 64 randomly displaced supercells, with Born charges found by perturbation theory with r²SCAN.", "By direction, the solution came to 0.97 W/(m K) along a, 0.89 along b and 1.15 along c.", "The heat capacity is 2.51 MJ/(m³ K). In displacements as large as classical thermal motion's, the cubic forces are 22% of the harmonic ones. The strongest bonds set that figure, which says little of a loosely held atom. Over all the modes, most of which carry little heat, the phonons' widths are on average 22.9% of their frequencies, and would be 14.3% without four-phonon scattering. Four-phonon collisions make 31% of the scattering of those that carry the heat.", "Half of the heat is carried by phonons below 93 cm⁻¹, and nine tenths below 504, in a spectrum that reaches 678. Half is carried by free paths of over 0.66 nm, in modes that hold 2.3% of the heat capacity. Half is carried by phonons that are faster than 2.4 km/s, and half by those that live longer than 0.34 ps. These medians follow whichever modes still carry the heat, so more scattering can raise them.", "By frequency, in steps of 100 cm⁻¹ from zero, the shares of the heat are 52, 16, 6, 9, 6 and 8%, with 2% above 600. By branch, counted from the lowest at each wavevector, the first 6 carry 17, 21, 3, 1, 2 and 2%, and the other 60 together 54%.", "These are the 8 modes with the largest shares of the heat on this mesh of 250 wavevectors, each with its number of equivalent wavevectors, its frequency, speed and lifetime, and their joint share: branch 1 at q = (1/5, 0, 0), ×2, 18 cm⁻¹, 3.0 km/s, 16 ps, 4.7%; branch 1 at q = (0, 1/5, 0), ×2, 23 cm⁻¹, 2.6 km/s, 12 ps, 4.7%; branch 2 at q = (1/5, 0, 0), ×2, 20 cm⁻¹, 3.3 km/s, 11 ps, 4.1%; branch 2 at q = (1/5, 0, 1/5), ×4, 28 cm⁻¹, 2.7 km/s, 6.4 ps, 4.0%; branch 2 at q = (0, 0, 1/5), ×2, 28 cm⁻¹, 3.3 km/s, 6.1 ps, 3.8%; branch 2 at q = (0, 1/5, 1/5), ×4, 37 cm⁻¹, 3.0 km/s, 4.5 ps, 3.6%; branch 1 at q = (1/5, 0, 1/5), ×4, 28 cm⁻¹, 2.5 km/s, 4.8 ps, 2.6%; branch 1 at q = (0, 0, 1/5), ×2, 22 cm⁻¹, 2.5 km/s, 4.3 ps, 1.5%. The modes nearest Γ also stand for the longer waves that the mesh misses, so their shares, and those of the lowest frequencies, depend on the mesh. The four-phonon rates are sampled at random, so the lifetime and share of a mode that is scattered mostly that way can be far off.", "It would be 39% higher without four-phonon scattering, the same with one isotope of each element, and the same by relaxation times. Tunnelling between modes gives 64% of it, or 0.65 W/(m K), which is left out of the shares of the heat above. Our own correction for the longest sound waves, which phono3py's mesh samples poorly, gives 4% of the conductivity. In grains of 100 nm, whose walls scatter every phonon, it is 0.98 W/(m K), or 98% as much. Of the heat in those grains, tunnelling aside, half is carried below 106 cm⁻¹ and nine tenths below 528, and the lowest three branches carry 36%. With the bulk crystal's tunnelling, the conductivity within such a grain is 0.93 W/(m K) along a, 0.87 along b and 1.12 along c. Tunnelling isn't calculated again for the mean values without four-phonon scattering, with one isotope of each element and in grains, but is held at 0.65 W/(m K).", "By the fitted force constants, the lowest optical mode at Γ is 48 cm⁻¹, moving the atoms mostly along b, with 78% of its kinetic energy on La (65% on La1 and 12% on La2), 12% on O (11% on O3) and 10% on Bi; and the lowest mode of the waves that double the cell, at the zone-boundary point q = (1, 0, 0), is 40 cm⁻¹, moving the atoms mostly along b, with 82% of its kinetic energy on La (80% on La1) and 14% on O (14% on O3).", "At 600 K its phonons are strongly damped. Heat then also shifts their frequencies, which is left out, and can change the value by a third or more.", "A separate calculation of its harmonic spectrum, by frozen waves, found no imaginary mode at its own wavevectors.", "The remaining notes are on the crystal's structure and ground state.", "The crystal lies 10 meV per atom above another structure of this formula, one from Alexandria in space group Cmcm too but with its atoms arranged differently."]}, "run_times": {"this_property": ["Drawing of randomly displaced supercells: 2 s on 4 vCPUs (AMD EPYC).", "r²SCAN single point, 68 runs: from 13 s (66 atoms, 2×2×2 k-mesh) to 66 s (110 atoms, 9 k-points) on 16 vCPUs (AMD EPYC), summing to 32 min.", "r²SCAN DFPT permittivity and Born charges with their ground state (22 atoms, 48 k-points, further k-points of its own for the field's response): 20 s on 16 vCPUs (AMD EPYC).", "phono3py and FourPhonon, phonon Boltzmann transport with three-phonon scattering and randomly sampled four-phonon processes, after a fit of force constants to given forces (22 atoms, 250 three-phonon q-points): 3.7 min on 16 vCPUs (AMD EPYC).", "Together these used 9.5 vCPU-hours."]}}